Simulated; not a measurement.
{"formula": "ZrFePt2", "space_group": "P4/mmm", "property": "plasma frequency and Fermi velocity", "method": {"name": "r²SCAN", "program": "The DFT code and BoltzTraP2 26.3.1", "known_error": "In our tests on 28 metals, its plasma frequencies missed the measured ones by 13% in the median and were mostly too high, most of all in the magnets Fe and FeSn, at 1.7 and 2.6 times the measured."}, "notes": ["BoltzTraP2 interpolated the bands from 294 irreducible k-points. The sums over the Fermi surface are at 300 K, without spin–orbit coupling. The plasma frequency is Drude's, unscreened. All electrons are taken to have one mean free path λ, which isn't calculated. Correlations that make electrons heavier are left out.", "These are the figures of the magnetic order that is given, and can change much with that order.", "The remaining notes are on the crystal's structure and ground state.", "r²SCAN puts the magnetic metals Cr, Fe and Co too low in energy beside many of their compounds, so one that has been made can seem unstable, most of all where that element is among its competing phases.", "r²SCAN can give a metal moments that are too large, or that the real one lacks, and can choose the wrong order."], "values": {"plasma_frequency_eV": 4.12, "rms_fermi_velocity_1e5_m_per_s": 5.24, "resistivity_times_mean_free_path_1e-16_ohm_m2": 17.0, "lowest_plasma_frequency_eV": 3.85, "highest_plasma_frequency_eV": 4.6, "resistivity_times_mean_free_path_along_best_axis_1e-16_ohm_m2": 15.3, "resistivity_times_mean_free_path_along_worst_axis_1e-16_ohm_m2": 18.0, "spin_polarisation_of_current_percent": -34}, "structure": {"cell": {"a": 3.97, "c": 3.977}, "sites": [["Zr", "1a", 0, 0, 0], ["Fe", "1c", 0.5, 0.5, 0], ["Pt", "2e", 0, 0.5, 0.5]], "relaxed_in": "r²SCAN", "starting_structure": "a calculated one from the Alexandria database"}, "ground_state": {"method": "r²SCAN", "program": "dft", "energy_above_hull_meV_per_atom": 95, "magnetic_order": "ferromagnetic"}, "notes_on_the_results": {"notes": ["The plasma frequency is 3.85 eV in the ab plane and 4.60 along c, with a root mean square of 4.12.", "The resistivity times λ is 18.0 × 10⁻¹⁶ Ω m² in the ab plane and 15.3 along c, with a harmonic mean of 17.0.", "The mean plasma frequency is 2.37 eV for the majority spin and 3.37 eV for the minority spin, which add in squares. In these sums the two spins have 0.09 and 0.28 states per eV and atom, with root-mean-square velocities of 6.24 and 4.89 × 10⁵ m/s. With one relaxation time, the current's spin polarisation is 34%, in favour of the minority spin."]}, "run_times": {"this_property": ["r²SCAN single point with band energies, 3 runs (4 atoms, 3,380 k-points, spin-polarised): from 11 s (bands at 320 k-points) to 13 s (bands at 294 k-points) on 16 vCPUs (AMD EPYC), summing to 36 s.", "BoltzTraP2, band interpolation and Boltzmann transport, 2 runs (4 atoms, 11 bands): 19 s (294 irreducible k-points) and 30 s (120 irreducible k-points) on 4 vCPUs (Intel Xeon).", "Together these used 13 vCPU-minutes."]}}